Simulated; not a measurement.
{"formula": "La2RuIr3Sb4", "space_group": "P-4m2", "property": "optical response and colour of a metal", "method": {"name": "r²SCAN", "program": "dft", "known_error": "In our tests on 21 metals, its reflectance near 633 nm missed the measured one by 4 percentage points in the median, but by 19 to 28 in copper, TiN and AuAl₂, and in an earlier test by 38 in VN."}, "notes": ["The spectrum is that of independent particles, without local fields or spin–orbit coupling. The free electrons' damping isn't calculated, but taken as 0.1 eV. The transitions between bands are smeared by 0.1 eV, and their lifetimes, which would smooth peaks and dips, are left out.", "A reflectance is a flat surface's at normal incidence, and the colour is that of its mirror reflection in daylight. They and ε are means over polarisations. The film is free-standing and has that mean ε, and the sunlight is AM1.5G. The sphere is far smaller than the wavelength, and a value for a range is a mean over photon energy. The dip is the lowest clear local minimum from 390 to 750 nm, and its place is only rough.", "r²SCAN misplaces the f levels of La, so the transitions from or to them are unreliable.", "The lowest plasmon is taken as the first energy at which ε₁ rises through zero with an ε₂ under 2, or under 5 if that zero is sharp. The strongest peak of energy loss can lie far higher. Over 8 eV ε₁ often grazes zero, so the plasmon can be many eV wide, and another zero could have counted. Its energy hasn't been tested against measurement."], "values": {"unscreened_plasma_energy_of_free_electrons_eV": 3.23, "least_unscreened_plasma_energy_over_polarisations_eV": 2.18, "polarisation_of_plasmon_and_onset": "across c", "lowest_plasmon_eV": 16.2, "interband_onset_eV": null, "reflectance_percent": {"450 nm": 39, "550 nm": 47, "633 nm": 48, "650 nm": 48}, "permittivity_at_633_nm": {"ε1": 5.5, "ε2": 18}, "dip_in_reflectance": {"wavelength_nm": 720, "reflectance_percent": 45}, "interband_ε2": {"0.5 eV": 30, "0.75 eV": 26, "1 eV": 21, "1.25 eV": 20, "1.5 eV": 20, "2 eV": 18, "3 eV": 11, "5 eV": 8.5}, "colour_CIELAB": {"L*": 74, "a*": -2, "b*": 7, "C*": 8}, "sunlight_absorbed_by_an_opaque_piece_percent": 51, "daylight_through_a_10_nm_film_percent": 28, "width_of_hyperbolic_range_eV": 0.0, "absorption_of_a_small_sphere_in_water_um2_per_um3": {"400 to 700 nm": 15, "700 to 1350 nm": 6.2}, "mean_interband_ε2_from_800_to_2500_nm": 23}, "structure": {"cell": {"a": 4.536, "c": 10.581}, "sites": [["La", "2g", 0, 0.5, 0.2491], ["Ru", "1a", 0, 0, 0], ["Ir", "1b", 0.5, 0.5, 0], ["Ir", "2g", 0, 0.5, 0.6229], ["Sb", "1c", 0.5, 0.5, 0.5], ["Sb", "1d", 0, 0, 0.5], ["Sb", "2g", 0, 0.5, 0.869]], "relaxed_in": "r²SCAN", "starting_structure": "a calculated one from the Alexandria database"}, "ground_state": {"method": "r²SCAN", "program": "dft", "energy_above_hull_meV_per_atom": 23, "magnetic_order": "none"}, "notes_on_the_results": {"notes": ["The free electrons' plasma energy is 3.23 eV (3.6 across c and 2.2 along c). The plasmon is given for light polarised across c, where the crystal conducts best. That polarisation's ε₁ first rises through zero at 0.89 eV, but with an ε₂ of 18 that is too damped to count as a plasmon. The lowest zero that is sharp, or has little loss, is the plasmon at 16.20 eV.", "Up to 8 eV, the mean ε₂ of the transitions between bands has a local peak of 9.5 at 6.1 eV. For light polarised across c, the ε₂ of the transitions between bands is already over 1 at 0.3 eV, the lowest energy that is looked at, so no onset is given. A clear window, in which it stays under 1 just above the plasmon, is looked for only where the plasmon lies under 5 eV.", "The absorption of a small sphere of it in water has no strong, clear peak between 0.5 and 5 eV, but rises to 49 μm² per μm³ by 5 eV. The sphere's plasmon needs ε₁ near −3.5 and a small ε₂.", "From 4.86 eV to 5.29 eV, ε₁ is negative for one polarisation and positive for another, and that is the widest of several such stretches. But to count as hyperbolic it has to be larger in size than ε₂ in both, and no such range is 0.05 eV wide. Within that stretch it comes nearest at 5.04 eV, where ε is 1.8 + 7.8i across c and −0.93 + 9.2i along c."]}, "run_times": {"this_property": ["r²SCAN single point with independent-particle optics (10 atoms, 256 k-points, 128-point k-mesh for the optics, 182 bands, k·p interpolation between the k-points): 2.9 min on 4 vCPUs (AMD EPYC)."]}}